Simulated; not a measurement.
{"material": "amorphous Si₇₅Al₂₅ oxynitride with 5% N", "family": "silicate glasses and oxynitrides", "design": {"base": "Si", "second": "Al", "second_percent": 25, "third": null, "third_percent": 0, "fourth": null, "fourth_percent": 0, "nitrogen": 5}, "nominal_atomic_percent": {"Al": 8.84, "N": 3.23, "O": 61.42, "Si": 26.51}, "method": "One cell of this glass, which learned potentials quenched from the melt and DFT then relaxed. One cell's values scatter about the glass's. Springs kept the hot anions from pairing. So fast a quench leaves more disorder than a real glass has, and the composition may really crystallise or unmix. VASP then calculated the cells in r²SCAN+rVV10 at one k-point, without spin. A cell counts as relaxed if no force is over 0.15 eV/Å. A learned potential proposes how the ions follow a strain or a field, and directions in which it slides are pinned. That can leave one cell's modulus a fifth too high. The moduli are Voigt's averages, an upper bound. Neighbours are counted within 1.32 times the cation's usual distance to its three nearest anions, and their means are over the cations. The mean bond length averages each kind of bond's median. The formation energy is from the elements' crystals and molecules, whose runs had their own cutoff and k-meshes, with no correction. The electrons' responses are plain r²SCAN's. The spectrum is of independent electrons on a finer mesh, with the empty bands raised by HSE06's shift. Tauc's line is fitted where α is 30,000 to 200,000 per cm, and no gap is given where it ends well below the cells' lowest transitions. The index is at 633 nm, from ε∞ in a finite field, with that spectrum's dispersion.", "check_against_measurements": {"summary": "Against measurements on dense films and bulk glasses of oxides and oxynitrides, this method's mean error, and its root-mean-square error in a change, were: density 1% low and 5% (45 cases); Young's modulus 18% low and 21% (29 cases); index 1% high and 3% (34 cases); dielectric constant κ 3% low and 37% (76 cases); Tauc gap 13% low and 23% (31 cases, and 1 with no value). Over amorphous materials of all sorts, they were 1% high and 2% for 50 bond lengths, and 1% high and 13% for 53 coordination numbers. No formation energy or thermal conductivity was compared.", "properties": {"density": {"bar": "met", "least_change_taken_as_resolved": "12%"}, "Young's modulus": {"bar": "missed, with an error in a change of 21% (23% among films), against a bar of 11% and 64% for predicting no change", "least_change_taken_as_resolved": "26%"}, "refractive index": {"bar": "missed, with an error in a change of 4.1% among films, against a bar of 3.5% and 19% for predicting no change", "least_change_taken_as_resolved": "7%"}, "dielectric constant κ": {"bar": "missed, with an error in a change of 37% (45% among films), against a bar of 15% and 90% for predicting no change", "least_change_taken_as_resolved": "57%"}, "Tauc gap": {"bar": "missed, with an error in a change of 23%, against a bar of 9% and 39% for predicting no change", "least_change_taken_as_resolved": "26%"}, "mean bond length": {"bar": "missed, with an error in a change of 2.7% among films, against a bar of 2% and 22% for predicting no change", "least_change_taken_as_resolved": "4%"}, "mean coordination number": {"bar": "missed, with an error in a change of 13% (15% among films), against a bar of 10% and 69% for predicting no change", "least_change_taken_as_resolved": "17%"}}}, "atoms_in_the_cell": {"Al": 9, "N": 3, "O": 61, "Si": 26}, "density_g_per_cm3": 2.459, "mean_coordination": 4.029, "mean_bond_length_angstrom": 1.672, "formation_energy_ev_per_atom": -2.861, "static_dielectric_constant": 4.907, "refractive_index": 1.538, "tauc_gap_ev": 6.353, "electronic_dielectric_constant": 2.336, "hse06_gap_between_levels_at_gamma_ev": 5.75, "failures": ["It gave no elastic constants. They came out unstable, which this method's noise can cause."], "structure_from_the_learned_potential": {"cubic_cell_side_angstrom": 11.056, "positions_angstrom": {"Al": [[10.192, 5.523, 6.87], [7.328, 7.104, 1.212], [5.585, 2.854, 3.12], [10.108, 10.16, 10.909], [9.061, 4.29, 9.218], [7.068, 5.908, 4.226], [5.992, 9.802, 0.969], [3.452, 8.195, 10.873], [6.579, 5.502, 7.147]], "N": [[5.183, 5.913, 8.391], [6.251, 6.075, 0.136], [7.474, 10.076, 8.47]], "O": [[7.315, 7.406, 9.067], [4.84, 8.024, 9.636], [9.006, 3.039, 10.423], [0.481, 6.601, 6.932], [8.125, 10.956, 6.007], [8.877, 0.437, 10.276], [7.959, 1.483, 1.347], [7.239, 8.711, 0.223], [1.942, 3.425, 5.473], [3.158, 10.042, 10.384], [8.17, 1.667, 8.022], [9.414, 2.169, 5.337], [7.314, 4.13, 8.26], [10.51, 9.382, 1.38], [4.533, 3.98, 0.142], [8.907, 0.275, 3.516], [5.997, 5.873, 5.584], [9.605, 8.634, 6.424], [0.985, 7.699, 2.914], [6.26, 7.17, 2.753], [0.079, 6.904, 0.547], [5.625, 10.793, 6.379], [8.823, 6.392, 1.601], [6.835, 1.81, 3.707], [10.648, 10.851, 5.513], [2.818, 6.823, 9.944], [9.246, 5.738, 10.134], [1.868, 8.723, 0.725], [0.932, 4.078, 3.1], [9.407, 8.929, 9.918], [2.602, 2.737, 1.402], [0.593, 10.821, 10.486], [5.586, 10.747, 10.668], [8.331, 7.155, 4.453], [3.515, 1.368, 6.087], [2.979, 7.485, 7.411], [1.76, 8.337, 5.304], [4.307, 3.093, 4.26], [1.927, 5.89, 4.585], [0.256, 1.914, 1.877], [5.595, 2.197, 7.529], [3.71, 1.573, 10.445], [7.921, 4.42, 4.741], [4.62, 8.595, 1.266], [7.014, 8.521, 6.303], [10.087, 10.866, 8.015], [5.047, 1.93, 1.714], [10.559, 4.61, 5.207], [4.15, 0.159, 8.351], [6.674, 10.482, 2.364], [2.222, 1.487, 3.765], [6.684, 2.101, 10.018], [2.191, 0.128, 1.576], [10.112, 4.208, 7.907], [9.494, 3.385, 3.016], [0.871, 9.21, 7.441], [10.617, 4.431, 0.92], [4.07, 6.091, 1.672], [8.486, 6.291, 6.889], [3.619, 7.749, 3.607], [6.012, 4.466, 2.409]], "Si": [[8.376, 7.676, 5.952], [5.252, 5.073, 1.081], [2.084, 7.407, 4.057], [5.971, 6.72, 9.675], [7.532, 0.734, 2.753], [3.047, 2.357, 4.881], [4.023, 2.532, 0.658], [7.85, 8.812, 9.634], [8.081, 1.855, 10.876], [10.589, 9.873, 6.822], [10.836, 3.45, 2.144], [1.819, 1.582, 2.211], [1.827, 10.344, 0.274], [4.711, 0.899, 7.035], [4.272, 0.167, 9.931], [9.278, 0.568, 5.058], [9.248, 3.593, 4.589], [1.113, 4.513, 4.628], [0.46, 8.135, 1.468], [6.865, 2.555, 8.445], [4.647, 7.392, 2.441], [7.004, 10.058, 6.772], [3.796, 6.893, 8.65], [8.67, 0.245, 8.591], [9.91, 5.841, 0.519], [1.493, 7.833, 6.824]]}}, "structure_relaxed_by_dft": {"cubic_cell_side_angstrom": 11.037, "positions_angstrom": {"Al": [[10.155, 5.491, 6.854], [7.34, 7.121, 1.23], [5.601, 2.853, 3.148], [10.088, 10.15, 10.862], [9.038, 4.28, 9.194], [7.023, 5.837, 4.203], [5.992, 9.787, 0.976], [3.443, 8.195, 10.869], [6.555, 5.503, 7.146]], "N": [[5.174, 5.896, 8.399], [6.26, 6.079, 0.167], [7.453, 10.053, 8.431]], "O": [[7.303, 7.384, 9.046], [4.83, 8.008, 9.639], [8.96, 3.049, 10.414], [0.467, 6.56, 6.931], [8.122, 10.935, 5.976], [8.855, 0.437, 10.24], [7.942, 1.459, 1.339], [7.241, 8.706, 0.219], [1.932, 3.433, 5.467], [3.163, 10.034, 10.372], [8.14, 1.67, 7.993], [9.444, 2.146, 5.302], [7.299, 4.135, 8.254], [10.475, 9.377, 1.361], [4.562, 3.989, 0.187], [8.924, 0.257, 3.488], [5.968, 5.843, 5.575], [9.587, 8.602, 6.376], [0.961, 7.715, 2.923], [6.252, 7.184, 2.755], [0.107, 6.9, 0.534], [5.616, 10.79, 6.339], [8.835, 6.391, 1.584], [6.855, 1.804, 3.718], [10.658, 10.803, 5.488], [2.803, 6.812, 9.958], [9.253, 5.739, 10.086], [1.864, 8.725, 0.731], [0.926, 4.067, 3.092], [9.401, 8.913, 9.871], [2.611, 2.742, 1.416], [0.592, 10.816, 10.453], [5.592, 10.735, 10.66], [8.302, 7.085, 4.419], [3.479, 1.358, 6.086], [2.962, 7.44, 7.418], [1.728, 8.327, 5.324], [4.292, 3.073, 4.252], [1.918, 5.892, 4.567], [0.249, 1.916, 1.861], [5.573, 2.205, 7.497], [3.727, 1.586, 10.439], [7.89, 4.368, 4.753], [4.608, 8.599, 1.272], [6.998, 8.506, 6.245], [10.059, 10.847, 7.978], [5.065, 1.941, 1.735], [10.53, 4.607, 5.188], [4.162, 0.155, 8.339], [6.668, 10.445, 2.386], [2.193, 1.483, 3.767], [6.652, 2.09, 9.992], [2.194, 0.138, 1.571], [10.072, 4.162, 7.871], [9.466, 3.401, 2.991], [0.85, 9.165, 7.474], [10.621, 4.429, 0.89], [4.071, 6.088, 1.712], [8.456, 6.271, 6.874], [3.593, 7.775, 3.609], [6.035, 4.495, 2.48]], "Si": [[8.353, 7.642, 5.91], [5.269, 5.088, 1.126], [2.064, 7.418, 4.061], [5.967, 6.701, 9.678], [7.534, 0.721, 2.755], [3.024, 2.352, 4.88], [4.036, 2.539, 0.677], [7.839, 8.795, 9.598], [8.051, 1.845, 10.851], [10.573, 9.834, 6.805], [10.813, 3.454, 2.123], [1.81, 1.586, 2.209], [1.824, 10.341, 0.267], [4.695, 0.899, 7.013], [4.277, 0.175, 9.92], [9.292, 0.546, 5.034], [9.233, 3.574, 4.573], [1.103, 4.516, 4.617], [0.454, 8.137, 1.464], [6.839, 2.561, 8.421], [4.638, 7.411, 2.458], [6.989, 10.039, 6.732], [3.788, 6.865, 8.663], [8.643, 0.245, 8.554], [9.915, 5.842, 0.494], [1.477, 7.797, 6.842]]}}, "run_times": ["melt and quench on the learned potential PET-MAD-S 1.6 (with VASP's single points, to correct its pressure), 6 runs (99 to 102 atoms): 2,800 to 7,708 s each on 4 vCPUs (AMD EPYC, Intel Xeon).", "r²SCAN+rVV10 relaxation in VASP, 6 runs (99 to 102 atoms): 373 to 1,316 s each on 16 vCPUs (AMD EPYC).", "r²SCAN response to a field in VASP, 4 runs (99 atoms): 1,280 to 1,592 s each on 16 vCPUs (AMD EPYC).", "r²SCAN response to a field in VASP (again, by damped steps, as the Born charges had missed their sum rule), 3 runs (99 atoms): 1,420 to 2,184 s each on 16 vCPUs (AMD EPYC).", "r²SCAN+rVV10 force constants in VASP, 4 runs (99 atoms): 484 to 595 s each on 16 vCPUs (AMD EPYC, Intel Xeon).", "r²SCAN+rVV10 elastic constants in VASP, 5 runs (99 to 102 atoms): 884 to 1,182 s each on 16 vCPUs (AMD EPYC).", "HSE06 levels in VASP, 4 runs (99 atoms): 92 to 196 s each on 16 vCPUs (AMD EPYC).", "r²SCAN optical spectrum in VASP, 4 runs (99 atoms): 510 to 707 s each on 16 vCPUs (AMD EPYC).", "r²SCAN+rVV10 elastic constants in VASP, with no result: 1,281 s on 16 vCPUs (AMD EPYC)."]}